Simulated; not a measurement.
{"film": "amorphous In–Zn oxide (In:Zn = 1:3)", "defect": "one added H", "series": "Added H atoms in amorphous In–Zn oxide (In:Zn = 1:3), from site to site", "method": "Plane-wave PAW DFT in our DFT code, at the one k-point (¼, ¼, ¼) and at the film's own fixed lattice. r²SCAN found the structures, with the middle of a smooth cutoff at 330 eV in the searches and then at 540 eV. HSE06, DD-PBE0 and HISS are single points at those structures, at 510 eV. DD-PBE0 has 1/ε∞ = 0.252 of exact exchange, by the film's calculated ε∞, and HISS is a double range-separated hybrid. An even number of electrons was relaxed without spin, and then tested for a lower magnetic state in r²SCAN, but in the hybrids only at saddles with a narrow gap. \"HSE06, relaxed\" is no single point, but has each structure converged again in HSE06. At each charge DFT relaxed starting structures about the site, and for a full shell that stayed there a learned potential proposed more. The lowest form at the site was taken, which needn't be the lowest in the cell. Where hops were searched, it then settled, step by step, into any lower minimum that it reaches with its electrons kept, either over less than 0.2 eV or, if that minimum is no hop away, by a way no higher than its lowest hop. Values are for the settled form unless they say otherwise. H was searched throughout one sphere, of radius 3.5 Å about an O, so its forms lie at different places. At +1 it's a hydroxyl. At −1 it was searched as H⁻ on metal, and separately as a hydroxyl beside two electrons that metals trap within 4.2 Å of the H, and a level takes the lower of those in each method unless it says otherwise. That second search mostly began by drawing two metals together as the O between them made way. It had no learned potential, hops or settling, so how fast its form arises is unknown, and charge 0 wasn't started from it. A hop moves an O or H by over 1.5 Å to another site, or changes what an H is bonded to. It keeps any trapped electrons at every minimum and saddle on its way, and in r²SCAN has a barrier back of at least 0.15 eV. Its barrier is r²SCAN's highest saddle over the start, with no zero-point energy or correction for images. Where it has several, those within 0.1 eV of that one were tested too, and some lower ones, as where its prefactor is large. Its rate adds the waiting time over any of them that lengthens the wait by a quarter or more in some method. An untested one may still be the slowest. A rate is along that one way, and counts no time in any minimum but the start. A hop's end may fall further. A single hop may be undone, so these aren't the activation energies of diffusion. Climbing-image nudged elastic bands (NEBs) ran towards the likeliest neighbouring minima. A saddle was sought at each hump, and any that converged was relaxed down both sides, until saddles, or NEBs with no hump, joined the two ends, or a few rounds had run. The lowest hops found are given, with each sort of end in turn. Rates are from harmonic transition-state theory with quantum modes and no thermal expansion, times Skodje and Truhlar's tunnelling factor for a parabolic barrier. A prefactor is one saddle's rate divided by exp(−barrier/kT), so it includes the zero-point energy, which the barrier leaves out. Every method's rate has r²SCAN's prefactor, in which any other mode within 15 cm⁻¹ of zero counts as 15. The modes are the whole cell's, at the lower cutoff. Structures and charges are r²SCAN's. In, Ga and Zn count as bonded to O within 2.65, 2.35 and 2.5 Å, and to H within 2.45, 2.2 and 2.25. A bond to O is broken or made if it passes that by 0.15 Å on both sides. Coordinates are in Å from the O, the vacant site, the H or the middle of two H.", "film's_making": "The film is modelled by 7 cubic, periodic and stoichiometric cells of 153 atoms, with no surface and no hydrogen of their own. A learned potential cooled each from a melt, at 30 K/ps from 1,900 to 700 K, at no pressure. Most compositions were cooled more slowly, but those like this one then tend to crystallise. 3 more of this film's cells were dropped for beginning to crystallise. r²SCAN relaxed the cells to zero pressure, though a cube keeps a shear stress of about 1 GPa, and aged them: it put a vacancy (neutral, and +2) or a proton at each O, or a hydride beside each metal atom, relaxed, undid that and relaxed again, and kept any form that was over 0.04 eV lower with no O–O or metal–metal bond. A wider search can still find lower ones. A sputtered or ALD film isn't made so, and its structure may differ.", "known_errors": "At 34 sites r²SCAN's search was repeated with twice the effort and another seed. Of their 50 lowest barriers, 37 stayed within 0.05 eV. The rest moved by a median of 24%, and three several-fold, mostly as the defect began in another form. At the full cutoff and with opposite finite differences, 12 hops' r²SCAN prefactors moved by 0.08 of a decade (root mean square; 20%), but the harmonic approximation itself wasn't tested. Converged again in cells eight times as large, in r²SCAN at the lower cutoff, 61 barriers moved by 0.10 eV (root mean square; 12% of their mean), and most where the defect rearranges the film widely. Nine more had saddles whose filled level lay over r²SCAN's conduction edge or within 0.3 eV of it, and at least four of those ionised. Even with their electrons kept at the defect, the nine fell by 25% on average (17% in HSE06 at those structures), and two by over 75%. At the same structures, 31 r²SCAN barriers differed in VASP by 0.05 eV (root mean square; 6%). Against the RPA at the same structures, 36 barriers of defects with H were on average 12% lower in r²SCAN, and 7 to 8% in HSE06 and DD-PBE0, while HISS's scattered by 12%. For 24 of bare vacancies, the root mean square difference was 5% in HSE06 and DD-PBE0, 10% in r²SCAN and 14% in HISS. ", "lab_check": "We found no measurement of single hops in a film, or of H⁻'s, so only H⁺'s long-range diffusion was tested. For H⁺ in crystalline In₂O₃, HSE06's diffusivity at 450 °C was 6 times the measured one, within our bar of 30 times, but its activation energy was 44% (0.21 eV) too high, which misses our bar of 25%. In amorphous InGaZnO₄, HSE06's diffusivity (a geometric mean of eight cells) was off from four measured ones by a factor of 12 (from the logarithms' root mean square), within the bar of 30, being about 12 times too low at 100 °C and 19 times too high at 400. Its activation energy was 54% (0.44 eV) over the slope through those four, which misses the bar of 25%, and the other methods' were 46 to 68% over. The search was widened after the first comparison, in which HSE06 had a factor of 14 and 61%. The four are from one study, by way of a later paper's figure, of films rich in H whose ratio we took to be 1:1:1, and don't lie on one line: deuterium's slope up to 200 °C is 0.89 eV, and H's from 300 °C is 1.29. In crystalline ZnO, where we set no bar as measured slopes disagree, HSE06's diffusivity at 300 °C was about 85 times two measured ones, which traps may lower. Models of films' anneals and transistors' drift that were built on like calculations have missed their tests against measurements.", "cell": {"atoms": "In18 Zn54 O81", "side_Å": 12.35, "film's_density_g/cm³": 6.03}, "site": "cell 1, site 89, an O that was chosen at random, apart from its cell's others", "charges": [{"charge": "+1", "start": {"hydrogen_is": "a hydroxyl", "hydrogen": [{"nearest_O_Å": 0.969, "next_O_Å": 2.31, "between_those_O_Å": 3.02, "nearest_O's_metals": "Zn at 1.98 Å (4 O), Zn at 2.05 Å (4 O), Zn at 2.21 Å (4 O)", "Bader_charge_e": 0.57}]}, "search": "18 relaxations at neighbouring places, 25 NEBs and 26 saddles", "hops": [{"hop": "the proton moves to another O", "saddles_on_the_way": 1, "H_moves_Å": [2.25], "film's_change": {"furthest_move": "Zn by 1.11 Å", "move_over_0.5_Å": "4 Zn and 1 O", "bonds_broken": "4 Zn–O", "bonds_made": "3 Zn–O"}, "saddle": {"its_unstable_mode_moves_most": "H", "hydrogen": [{"nearest_O_Å": 0.994, "next_O_Å": 1.72, "between_those_O_Å": 2.53, "nearest_O's_metals": "Zn at 2.03 Å (4 O), Zn at 2.15 Å (4 O), Zn at 2.28 Å (4 O), In at 2.36 Å (6 O)", "Bader_charge_e": 0.6}], "atoms_within_3.5_Å_of_the_moving_H_xyz": "H 0.00 0.00 0.00; O 0.69 -0.26 -0.67; O -1.36 -0.77 0.74; Zn -0.77 -1.64 -1.00; Zn 1.82 -1.05 0.99; Zn 0.15 1.76 -1.58; O 0.44 2.55 0.16; Zn -0.54 2.02 1.91; Zn -0.98 -1.08 2.63; O 1.02 -1.03 2.75; Zn -2.72 1.55 -0.41; In 1.90 -0.32 -2.70; O 3.14 0.37 1.13; Zn -3.22 -0.99 0.43; O -1.87 -1.23 -2.59; O -1.66 2.55 -1.58; O 2.04 -2.77 0.27; O -2.45 1.98 1.43; O 0.35 0.98 -3.32", "imaginary_wavenumber_cm⁻¹": 82}, "end": {"hydrogen_is": "a hydroxyl", "hydrogen": [{"nearest_O_Å": 1.011, "next_O_Å": 1.6, "between_those_O_Å": 2.61, "nearest_O's_metals": "Zn at 1.98 Å (4 O), Zn at 2.05 Å (4 O), In at 2.18 Å (6 O)", "Bader_charge_e": 0.62}]}, "end_over_the_start_eV": {"r²SCAN": 0.16, "HSE06": 0.18, "DD-PBE0": 0.18, "HISS": 0.21, "HSE06, relaxed": 0.18}, "barrier_eV": {"r²SCAN": 0.73, "HSE06": 0.74, "DD-PBE0": 0.74, "HISS": 0.77, "HSE06, relaxed": 0.75}, "barrier's_range_across_methods": {"eV": 0.05, "percent_of_their_mean": 6}, "zero-point_change_eV": -0.02, "rates": {"100 °C": {"prefactor_THz": 7.0, "log10_of_the_rate_per_second": {"r²SCAN": 3.0, "HSE06": 2.8, "DD-PBE0": 2.8, "HISS": 2.4, "HSE06, relaxed": 2.8}, "range_in_decades": 0.6, "H's_rate_over_D's": 1.2}, "250 °C": {"prefactor_THz": 5.8, "log10_of_the_rate_per_second": {"r²SCAN": 5.8, "HSE06": 5.6, "DD-PBE0": 5.6, "HISS": 5.3, "HSE06, relaxed": 5.6}, "range_in_decades": 0.4, "H's_rate_over_D's": 1.2}, "400 °C": {"prefactor_THz": 5.2, "log10_of_the_rate_per_second": {"r²SCAN": 7.3, "HSE06": 7.2, "DD-PBE0": 7.1, "HISS": 6.9, "HSE06, relaxed": 7.1}, "range_in_decades": 0.3, "H's_rate_over_D's": 1.1}}}, {"hop": "the proton moves to another O", "saddles_on_the_way": 1, "H_moves_Å": [2.54], "film's_change": {"furthest_move": "Zn by 0.27 Å"}, "saddle": {"its_unstable_mode_moves_most": "H", "hydrogen": [{"nearest_O_Å": 1.23, "next_O_Å": 1.25, "between_those_O_Å": 2.45, "nearest_O's_metals": "Zn at 2.10 Å (4 O), In at 2.18 Å (5 O), Zn at 2.25 Å (5 O)", "Bader_charge_e": 0.58}], "atoms_within_3.5_Å_of_the_moving_H_xyz": "H 0.00 0.00 0.00; O 0.13 0.53 1.10; O -0.13 -0.87 -0.89; Zn 0.47 -1.68 0.85; Zn 0.69 2.15 -0.11; O -1.26 2.11 -0.48; In -1.96 1.13 1.24; Zn -1.98 -0.84 -1.47; O 2.42 -1.10 0.89; O -2.93 -0.45 0.19; Zn 0.51 -1.44 -2.75; Zn 2.88 -0.88 -1.02; O -0.98 -2.20 2.07; O 1.97 -0.19 -2.66; O 2.44 2.23 0.90; In 2.57 0.55 2.23"}, "end": {"hydrogen_is": "a hydroxyl", "hydrogen": [{"nearest_O_Å": 0.973, "next_O_Å": 2.05, "between_those_O_Å": 2.88, "nearest_O's_metals": "Zn at 2.22 Å (5 O), In at 2.27 Å (5 O), In at 2.37 Å (6 O), In at 2.58 Å (6 O)", "Bader_charge_e": 0.56}]}, "end_over_the_start_eV": {"r²SCAN": 0.42, "HSE06": 0.4, "DD-PBE0": 0.41, "HISS": 0.39, "HSE06, relaxed": 0.4}, "barrier_eV": {"r²SCAN": 1.17, "HSE06": 1.19, "DD-PBE0": 1.2, "HISS": 1.28, "HSE06, relaxed": 1.18}, "barrier's_range_across_methods": {"eV": 0.11, "percent_of_their_mean": 9}, "notes": ["It has no rates, as the start or the saddle has another imaginary mode, or the saddle none."]}, {"hop": "the proton moves to another O", "saddles_on_the_way": 1, "H_moves_Å": [3.26], "film's_change": {"furthest_move": "Zn by 1.33 Å", "move_over_0.5_Å": "2 Zn", "bonds_broken": "1 Zn–O", "bonds_made": "3 Zn–O"}, "saddle": {"its_unstable_mode_moves_most": "H", "hydrogen": [{"nearest_O_Å": 0.968, "next_O_Å": 2.35, "between_those_O_Å": 3.31, "nearest_O's_metals": "Zn at 2.02 Å (4 O), Zn at 2.06 Å (4 O), In at 2.16 Å (5 O)", "Bader_charge_e": 0.54}], "atoms_within_3.5_Å_of_the_moving_H_xyz": "H 0.00 0.00 0.00; O -0.94 -0.03 0.22; Zn 1.71 -0.35 1.00; Zn -1.51 0.10 -1.72; O 2.20 0.45 -0.67; Zn -1.59 1.92 0.37; O 0.16 0.51 -2.54; O 0.19 2.62 0.12; In -1.42 -0.91 2.13; O 0.69 -1.15 2.40; Zn 1.07 2.03 -1.53; O 0.51 -2.72 -0.20; Zn 1.77 -0.62 -2.29; Zn -1.33 -2.79 -0.66; O -2.90 1.45 -1.04; O -2.22 -1.66 -2.07", "imaginary_wavenumber_cm⁻¹": 114}, "end": {"hydrogen_is": "a hydroxyl", "hydrogen": [{"nearest_O_Å": 1.015, "next_O_Å": 1.54, "between_those_O_Å": 2.53, "nearest_O's_metals": "Zn at 2.03 Å (4 O), Zn at 2.06 Å (5 O), In at 2.15 Å (5 O)", "Bader_charge_e": 0.62}]}, "end_over_the_start_eV": {"r²SCAN": 0.78, "HSE06": 0.75, "DD-PBE0": 0.76, "HISS": 0.79, "HSE06, relaxed": 0.76}, "barrier_eV": {"r²SCAN": 1.26, "HSE06": 1.28, "DD-PBE0": 1.28, "HISS": 1.26, "HSE06, relaxed": 1.28}, "barrier's_range_across_methods": {"eV": 0.02, "percent_of_their_mean": 2}, "zero-point_change_eV": 0.01, "rates": {"100 °C": {"prefactor_THz": 2.5, "log10_of_the_rate_per_second": {"r²SCAN": -4.6, "HSE06": -4.9, "DD-PBE0": -4.9, "HISS": -4.7, "HSE06, relaxed": -4.9}, "range_in_decades": 0.3, "H's_rate_over_D's": 1.2}, "250 °C": {"prefactor_THz": 2.7, "log10_of_the_rate_per_second": {"r²SCAN": 0.3, "HSE06": 0.1, "DD-PBE0": 0.1, "HISS": 0.3, "HSE06, relaxed": 0.1}, "range_in_decades": 0.2, "H's_rate_over_D's": 1.2}, "400 °C": {"prefactor_THz": 2.8, "log10_of_the_rate_per_second": {"r²SCAN": 3.0, "HSE06": 2.9, "DD-PBE0": 2.9, "HISS": 3.0, "HSE06, relaxed": 2.9}, "range_in_decades": 0.2, "H's_rate_over_D's": 1.1}}}]}, {"charge": "−1", "start": {"hydrogen_is": "H on metal", "hydrogen": [{"nearest_O_Å": 2.44, "its_metals": "Zn at 1.63 Å (4 O), Zn at 1.80 Å (3 O), Zn at 1.83 Å (4 O)", "Bader_charge_e": -0.43}]}, "search": "22 relaxations at neighbouring places, 21 NEBs and 23 saddles", "ionising": "It can give electrons to the conduction band, as it becomes a hydroxyl. In r²SCAN the lowest such way found has its top 1.20 eV over the start. That is only an upper bound, and has no rate, since the band lies well over its true edge at this k-point.", "hops": [{"hop": "H moves among the metals", "saddles_on_the_way": 2, "H_moves_Å": [2.15], "film's_change": {"furthest_move": "Zn by 0.80 Å", "move_over_0.5_Å": "3 Zn and 1 O", "bonds_broken": "1 In–O and 4 Zn–O", "bonds_made": "2 In–O and 3 Zn–O"}, "saddle": {"its_unstable_mode_moves_most": "H", "hydrogen": [{"nearest_O_Å": 2.069, "its_metals": "Zn at 1.54 Å (3 O), Zn at 1.62 Å (3 O)", "Bader_charge_e": -0.38}], "atoms_within_3.5_Å_of_the_moving_H_xyz": "H 0.00 0.00 0.00; Zn -0.22 -1.52 -0.05; Zn -0.11 1.03 -1.25; O 0.80 0.76 1.75; Zn 2.14 -0.71 0.92; O -1.15 -1.85 1.63; O -0.90 -0.13 -2.60; O 1.68 1.49 -1.69; O -0.90 2.64 -0.37; Zn -0.72 -0.24 2.72; O 1.49 -2.50 0.35; In 0.41 2.91 1.27; O -1.17 -2.76 -1.14; Zn 2.83 0.01 -2.03", "imaginary_wavenumber_cm⁻¹": 347}, "end": {"hydrogen_is": "H on metal", "hydrogen": [{"nearest_O_Å": 2.526, "its_metals": "Zn at 1.61 Å (3 O), Zn at 1.66 Å (3 O)", "Bader_charge_e": -0.38}]}, "end_over_the_start_eV": {"r²SCAN": 0.09, "HSE06": 0.22, "DD-PBE0": 0.21, "HISS": 0.29, "HSE06, relaxed": 0.21}, "barrier_eV": {"r²SCAN": 0.29, "HSE06": 0.36, "DD-PBE0": 0.36, "HISS": 0.37, "HSE06, relaxed": 0.36}, "barrier's_range_across_methods": {"eV": 0.07, "percent_of_their_mean": 21}, "zero-point_change_eV": -0.02, "rates": {"100 °C": {"prefactor_THz": 6.0, "log10_of_the_rate_per_second": {"r²SCAN": 8.8, "HSE06": 7.9, "DD-PBE0": 8.0, "HISS": 7.8, "HSE06, relaxed": 7.9}, "range_in_decades": 1.0, "H's_rate_over_D's": 1.2}, "250 °C": {"prefactor_THz": 6.3, "log10_of_the_rate_per_second": {"r²SCAN": 10.0, "HSE06": 9.3, "DD-PBE0": 9.4, "HISS": 9.3, "HSE06, relaxed": 9.3}, "range_in_decades": 0.7, "H's_rate_over_D's": 1.3}, "400 °C": {"prefactor_THz": 6.7, "log10_of_the_rate_per_second": {"r²SCAN": 10.6, "HSE06": 10.1, "DD-PBE0": 10.2, "HISS": 10.1, "HSE06, relaxed": 10.1}, "range_in_decades": 0.5, "H's_rate_over_D's": 1.3}}}, {"hop": "from H on metal to a hydroxyl", "saddles_on_the_way": 2, "H_moves_Å": [1.75], "film's_change": {"furthest_move": "O by 0.83 Å", "move_over_0.5_Å": "1 O and 2 Zn", "bonds_broken": "2 Zn–O", "bonds_made": "3 Zn–O"}, "saddle": {"its_unstable_mode_moves_most": "H", "hydrogen": [{"nearest_O_Å": 1.393, "next_O_Å": 2.68, "between_those_O_Å": 3.13, "nearest_O's_metals": "Zn at 1.90 Å (4 O), Zn at 1.99 Å (4 O), In at 2.20 Å (5 O)", "its_metals": "Zn at 1.76 Å (3 O), Zn at 1.80 Å (3 O)", "Bader_charge_e": 0.01}], "atoms_within_3.5_Å_of_the_moving_H_xyz": "H 0.00 0.00 0.00; O 0.05 0.71 1.20; Zn -0.37 0.53 -1.64; Zn -0.36 -1.65 -0.61; Zn -1.21 -0.49 2.19; O -1.44 -2.03 0.98; Zn 1.74 0.67 2.06; O -1.29 2.29 -1.04; In -0.05 2.81 0.55; O 1.30 1.25 -2.41; O 1.13 -2.94 -0.29; Zn 2.64 -1.92 0.36; O -1.11 -0.29 -3.24", "imaginary_wavenumber_cm⁻¹": 1050}, "end": {"hydrogen_is": "a hydroxyl", "hydrogen": [{"nearest_O_Å": 1.008, "next_O_Å": 2.74, "between_those_O_Å": 3.11, "nearest_O's_metals": "Zn at 1.94 Å (4 O), Zn at 2.06 Å (4 O), In at 2.32 Å (5 O)", "Bader_charge_e": 0.47}], "trapped_electrons": {"of_the_highest_filled_level": "Zn with 3 O has 15% (and gains 0.47 e), Zn with 3 O has 14% (and gains 0.40 e)", "closest_of_those_metals": "Zn–Zn at 2.38 Å, against 2.62 in the perfect film"}}, "end_over_the_start_eV": {"r²SCAN": 0.13, "HSE06": 0.23, "DD-PBE0": 0.24, "HISS": 0.42, "HSE06, relaxed": 0.21}, "barrier_eV": {"r²SCAN": 0.47, "HSE06": 0.62, "DD-PBE0": 0.62, "HISS": 0.79, "HSE06, relaxed": 0.61}, "barrier's_range_across_methods": {"eV": 0.32, "percent_of_their_mean": 52}, "zero-point_change_eV": -0.08, "rates": {"100 °C": {"prefactor_THz": 130.0, "log10_of_the_rate_per_second": {"HSE06": 5.8, "DD-PBE0": 5.7, "HISS": 3.5, "HSE06, relaxed": 5.8}, "range_in_decades": 2.3, "H's_rate_over_D's": 3.2}, "250 °C": {"prefactor_THz": 54.0, "log10_of_the_rate_per_second": {"HSE06": 7.8, "DD-PBE0": 7.7, "HISS": 6.1, "HSE06, relaxed": 7.8}, "range_in_decades": 1.7, "H's_rate_over_D's": 2.1}, "400 °C": {"prefactor_THz": 37.0, "log10_of_the_rate_per_second": {"HSE06": 8.9, "DD-PBE0": 8.9, "HISS": 7.7, "HSE06, relaxed": 9.0}, "range_in_decades": 1.3, "H's_rate_over_D's": 1.8}}, "notes": ["At the saddle, in r²SCAN, the highest filled level lies over the conduction edge or within 0.3 eV of it, so in a larger cell the band may take its electrons.", "At the end, in r²SCAN, HSE06 and relaxed HSE06, the highest filled level lies over the conduction edge or within 0.3 eV of it, so in a larger cell the band may take its electrons."]}]}], "note_on_the_runs": "A run of rough relaxations has up to four, with the time of all and the steps of the longest.", "run_times": ["rough r²SCAN relaxations of a search, in our DFT code, 11 runs (154 atoms): 96 to 484 s each on 8 vCPUs (AMD EPYC, Intel Xeon).", "rough r²SCAN bands, with their saddles and descents, in our DFT code, 46 runs (154 atoms): 154 to 1,792 s each on 8 vCPUs (AMD EPYC, Intel Xeon).", "r²SCAN saddle search and single point, in our DFT code, 6 runs (154 atoms): 198 to 294 s each on 8 vCPUs (AMD EPYC).", "single points in HSE06, DD-PBE0, HISS, with the search for lower states, in our DFT code, 10 runs (154 atoms): 33 to 83 s each on one H200.", "HSE06 saddle search and single point, in our DFT code, 5 runs (154 atoms): 21 to 31 s each on one H200.", "r²SCAN relaxation and single point, in our DFT code, 5 runs (154 atoms): 171 to 274 s each on 8 vCPUs (AMD EPYC).", "HSE06 relaxation and single point, in our DFT code, 5 runs (154 atoms): 17 to 24 s each on one H200.", "the whole cell's rough r²SCAN force constants, by finite differences, in our DFT code, 7 runs (154 atoms): 137 to 230 s each on one H200."]}